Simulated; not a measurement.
{"material": "LaC₂ on AlGaN₂(000-1)", "family": "contacts to nitride semiconductors", "design": {"semiconductor": "AlGaN2", "face": "(000-1)", "contact": "LaC2"}, "name": "LaC₂ on AlGaN₂(000-1)", "semiconductor": "AlGaN2", "semiconductor_face": "(000-1)", "contact": "LaC2", "contact_structure": "relaxed from COD 4124622", "contact_space_group": "I4/mmm", "spin": "none, so any magnetic order is left out", "terminating_element": null, "segregated_element": null, "method": "Periodic cells of alternating semiconductor and contact, each with two interfaces and its own orientation of the contact, which takes the strain. The learned potential PET-MAD chose each cell's endings and arrangement. Our DFT code then relaxed all but the semiconductor's middle in r²SCAN (PAW, 480 eV). A barrier joins r²SCAN's Fermi level to the bulk's HSE06 band edges through the electrostatic potential in that middle, with spin–orbit coupling in the valence edge. It is the named face's, and the interface energy is the mean of that face's and the opposite one's. The interface energy is against the bulk semiconductor and the strained contact, whose strain energy is the learned potential's, at the chemical potentials given, which are in the middle of any range that is left free, and against the pure element for any added atoms. That with no reservoir has each cell at the potentials that favour it least, of those that the two crystals allow with the difference between the two mixed elements held as given. A relaxation has settled once its forces are under 0.12 eV/Å and the next step promises under 0.03 eV, or once they are under 0.35 eV/Å and two steps have gained under 0.03 eV.", "check_against_measurements": {"summary": "This method failed its comparison with measurements on such contacts. Against published electron barriers of 13 contacts on GaN and AlN, it was 1.16 eV off (root mean square), though studies of n-type and p-type layers differ by more than that among themselves. Within one study, the difference between two contacts was 1.00 eV off, which is worse than the 0.42 eV of predicting none. AlGaN₂, BN, most compounds and interface energies are unchecked. That comparison came before the search was made to favour stoichiometric faces, and a rerun of most of its cases was still worse than predicting none. The calculated gaps of GaN and AlN are 3.15 and 5.61 eV, against a measured 3.43 (Liu et al., MRS Proceedings) and 6.02 (Physical Review B 82, 075208, 2010). So these values are this method's, and aren't known to be a real contact's.", "properties": {}}, "notes": ["with one cell, the barrier is that of the arrangement found, and another search could give a different one", "across this face the ordered alloy is a stack of pure planes, and each face is tried with only three of its four endings, so which parent compound's layer the contact meets, and a surplus of up to a plane, needn't be a preference", "on this polar face the barrier is rough, as the potential's slope in the semiconductor's middle is followed in a straight line to the face", "every interface is clean and at 0 K; the search lets the outer 3 to 4 Å of each crystal mix, which for a reactive metal can take up most or all of the contact, as that may be only 11 Å thick", "the search is short and can miss the lowest arrangement, and the barriers have no image lowering or band bending", "the k-mesh is shifted to leave out the zone's centre, so states at a band's very edge aren't sampled; a negative barrier means that the Fermi level lies in the band, and its size is rough", "VASP supplied the band edges' small steps from the k-mesh to the true extrema, and the spin–orbit shift", "the two mixed elements' chemical potentials differ as the energies of formation of AlN and GaN do, or as nearly as the contact allows", "in choosing the cells, any more or less N than a stoichiometric face has was priced at whichever end of the semiconductor's range of chemical potentials favours it least", "AlGaN₂ is an ordered crystal, which stands for the alloy with equal parts", "the search could add or remove outer atoms, so the element that meets the contact needn't be the one that usually ends this face"], "caution": "Some of these results are doubtful; see the notes after them.", "electron_barrier_eV": 1.9, "hole_barrier_eV": 2.29, "hse06_band_gap_eV": 4.18, "interface_energy_J_per_m2": 0.45, "interface_energy_with_no_reservoir_J_per_m2": 1.03, "values_are": "means over the cells", "cells_without_a_result": 0, "barrier_standard_error_eV": 0.27, "barrier_standard_error_is": "from the 0.27 eV by which such a contact's cells usually scatter", "chemical_potentials_against_the_elements_eV": {"Al": -2.6, "Ga": -0.65, "N": -0.65, "La": -0.6, "C": -0.3}, "cells": [{"contact_face": "(101)", "contact_strains_percent": [5.2, -6.1], "area_angstrom2": 60.0, "formula": "C32Al35Ga28La20N66", "electron_barrier_eV": 1.9, "hole_barrier_eV": 2.29, "interface_energy_J_per_m2": 0.45, "rough_electron_barrier_at_the_opposite_face_eV": 1.09, "k_mesh": [4, 4, 1], "largest_force_eV_per_angstrom": 0.595, "relaxation_settled": false, "thickest_mixed_layer_angstrom": 0.0, "contact_atoms": 52, "contact_atoms_over_3.6_angstrom_from_the_semiconductors": 39, "structure_from_the_learned_potential": {"lattice_angstrom": [[6.291, 5.448, 0.0], [-7.864, 2.724, 0.0], [1.323, 1.416, 39.945]], "species": ["C", "C", "C", "C", "C", "C", "C", "C", "La", "La", "La", "La", "N", "N", "N", "Al", "Al", "N", "Al", "N", "N", "N", "N", "N", "N", "Al", "Al", "Al", "Al", "Ga", "Ga", "Ga", "Ga", "N", "N", "N", "N", "N", "N", "N", "Ga", "Ga", "Ga", "Al", "Al", "Al", "Al", "Al", "Al", "Al", "N", "N", "N", "N", "N", "N", "N", "Ga", "Ga", "Ga", "Ga", "Ga", "Ga", "Ga", "N", "N", "N", "N", "N", "N", "N", "Al", "Al", "Al", "Al", "Al", "Al", "Al", "N", "N", "N", "N", "N", "N", "N", "Ga", "Ga", "Ga", "Ga", "Ga", "Ga", "Ga", "N", "N", "N", "N", "N", "N", "N", "Al", "Al", "Al", "Al", "Al", "Al", "Al", "N", "N", "N", "N", "N", "N", "N", "Ga", "Ga", "Ga", "Ga", "Ga", "Ga", "Ga", "N", "N", "N", "N", "N", "N", "N", "Al", "Al", "Al", "Al", "Al", "Al", "Al", "N", "N", "N", "N", "N", "N", "N", "La", "La", "La", "La", "C", "C", "C", "C", "C", "C", "C", "C", "La", "La", "La", "La", "C", "C", "C", "C", "C", "C", "C", "C", "La", "La", "La", "La", "C", "C", "C", "C", "C", "C", "C", "C", "La", "La", "La", "La"], "cartesian_positions_angstrom": [[-3.942, 1.809, -15.623], [0.017, 0.488, -15.662], [-4.005, 5.74, -15.703], [-0.7, 4.496, -15.578], [-0.874, 7.8, -14.956], [2.87, 6.367, -14.872], [-4.908, 5.371, -14.886], [-0.184, 3.709, -14.717], [-2.987, 3.646, -13.625], [4.593, 4.81, -13.646], [1.067, 1.733, -13.37], [0.442, 6.31, -13.575], [-5.018, 2.799, -12.518], [-2.568, 5.629, -12.49], [-0.899, 1.286, -12.019], [-2.99, 5.452, -10.718], [-4.755, 2.753, -10.708], [3.216, 3.608, -9.982], [-0.137, 0.163, -10.508], [-0.02, 3.616, -9.936], [1.578, 6.365, -9.964], [-3.074, 3.575, -10.139], [-6.314, 3.628, -9.939], [-1.569, 6.468, -9.916], [-1.61, 0.882, -9.594], [-1.478, 2.487, -10.567], [1.603, 2.73, -9.821], [3.17, 5.447, -10.046], [-0.031, 5.469, -9.924], [-3.131, 3.62, -8.098], [-6.291, 3.525, -7.924], [-1.644, 6.42, -7.922], [-1.556, 0.926, -7.715], [1.578, 2.705, -7.461], [3.124, 5.422, -7.253], [-1.631, 2.757, -7.233], [-0.015, 5.474, -7.41], [-3.118, 5.393, -7.303], [-4.674, 2.753, -7.304], [-1.554, 8.168, -7.199], [1.608, 6.403, -7.86], [-0.082, 3.609, -7.835], [3.232, 3.623, -7.855], [-4.7, 2.74, -5.372], [-3.134, 5.425, -5.371], [-1.593, 2.739, -5.335], [-0.003, 5.459, -5.396], [0.014, -0.008, -5.315], [1.579, 2.715, -5.402], [3.133, 5.438, -5.333], [-6.278, 3.642, -4.843], [3.145, 3.614, -4.86], [-3.15, 3.634, -4.805], [-1.57, 6.34, -4.834], [-1.578, 0.907, -4.829], [0.014, 3.636, -4.88], [1.561, 6.362, -4.853], [-6.291, 3.632, -2.846], [3.145, 3.632, -2.846], [-3.145, 3.632, -2.846], [-1.573, 6.356, -2.846], [-1.573, 0.908, -2.846], [0.0, 3.632, -2.846], [1.573, 6.356, -2.846], [-4.718, 2.724, -2.178], [-3.145, 5.448, -2.178], [-1.573, 2.724, -2.178], [0.0, 5.448, -2.178], [0.0, 0.0, -2.178], [1.573, 2.724, -2.178], [3.145, 5.448, -2.178], [-4.718, 2.724, -0.286], [-3.145, 5.448, -0.286], [-1.573, 2.724, -0.286], [0.0, 5.448, -0.286], [0.0, 0.0, -0.286], [1.573, 2.724, -0.286], [3.145, 5.448, -0.286], [-6.291, 3.632, 0.286], [3.145, 3.632, 0.286], [-3.145, 3.632, 0.286], [-1.573, 6.356, 0.286], [-1.573, 0.908, 0.286], [0.0, 3.632, 0.286], [1.573, 6.356, 0.286], [-6.291, 3.632, 2.252], [3.145, 3.632, 2.252], [-3.145, 3.632, 2.252], [-1.573, 6.356, 2.252], [-1.573, 0.908, 2.252], [0.0, 3.632, 2.252], [1.573, 6.356, 2.252], [-4.718, 2.724, 2.919], [-3.145, 5.448, 2.919], [-1.573, 2.724, 2.919], [0.0, 5.448, 2.919], [0.0, 0.0, 2.919], [1.573, 2.724, 2.919], [3.145, 5.448, 2.919], [-4.717, 2.724, 4.807], [-3.145, 5.452, 4.812], [-1.568, 2.722, 4.808], [-0.001, 5.447, 4.808], [-0.001, -0.001, 4.812], [1.573, 2.727, 4.808], [3.149, 5.449, 4.812], [-6.291, 3.633, 5.382], [3.141, 3.634, 5.395], [-3.142, 3.631, 5.379], [-1.571, 6.354, 5.397], [-1.571, 0.91, 5.401], [0.0, 3.633, 5.398], [1.571, 6.353, 5.385], [-3.132, 3.639, 7.32], [-6.3, 3.634, 7.327], [1.574, 6.343, 7.332], [-0.001, 3.636, 7.354], [3.129, 3.64, 7.354], [-1.568, 6.35, 7.358], [-1.566, 0.917, 7.366], [-4.712, 2.725, 7.97], [-3.16, 5.446, 7.997], [-1.562, 8.167, 8.02], [3.145, 5.462, 8.025], [1.558, 2.711, 8.034], [-1.574, 2.743, 8.043], [0.012, 5.446, 8.048], [-4.682, 2.729, 9.808], [-3.221, 5.461, 9.865], [-1.542, 8.125, 9.902], [3.166, 5.489, 9.909], [1.545, 2.67, 9.914], [-1.58, 2.771, 9.928], [0.03, 5.458, 9.936], [3.1, 3.656, 10.492], [-1.534, 0.924, 10.489], [-1.603, 6.317, 10.498], [-3.16, 3.66, 10.589], [-6.271, 3.585, 10.584], [1.588, 6.378, 10.597], [0.01, 3.638, 10.664], [-1.846, 5.137, 12.554], [1.988, 4.182, 12.566], [-4.965, 2.649, 12.596], [-0.823, 1.308, 12.685], [-4.062, 4.974, 13.85], [-0.835, 7.56, 13.868], [3.184, 6.345, 13.886], [-0.045, 3.608, 14.025], [2.129, 6.158, 14.602], [-5.071, 4.773, 14.612], [-1.868, 7.38, 14.61], [-1.098, 3.364, 14.723], [3.816, 4.323, 15.983], [-0.095, 5.686, 15.997], [0.66, 1.584, 16.047], [-3.277, 2.959, 16.03], [1.635, 3.89, 17.355], [-2.321, 5.273, 17.357], [-1.551, 1.158, 17.366], [-5.489, 2.529, 17.385], [0.612, 3.686, 18.097], [-3.351, 5.07, 18.093], [-2.588, 0.966, 18.094], [-6.51, 2.333, 18.135], [-2.44, 7.366, 19.478], [1.525, 5.988, 19.479], [-5.542, 4.634, 19.486], [-1.586, 3.278, 19.436], [3.21, 4.209, 20.85], [-0.718, 5.577, 20.82], [0.08, 1.49, 20.822], [-3.728, 2.813, 20.786], [2.174, 4.018, 21.589], [-1.758, 5.365, 21.536], [-0.947, 1.284, 21.566], [-4.712, 2.583, 21.57], [-6.906, 2.259, 22.833], [-3.037, 0.739, 22.981], [-3.942, 4.927, 22.912], [0.019, 3.551, 22.953]]}, "structure_relaxed_in_r2scan": {"lattice_angstrom": [[6.291, 5.448, 0.0], [-7.864, 2.724, 0.0], [1.484, 1.32, 40.058]], "species": ["C", "C", "C", "C", "C", "C", "C", "C", "La", "La", "La", "La", "N", "N", "N", "Al", "Al", "N", "Al", "N", "N", "N", "N", "N", "N", "Al", "Al", "Al", "Al", "Ga", "Ga", "Ga", "Ga", "N", "N", "N", "N", "N", "N", "N", "Ga", "Ga", "Ga", "Al", "Al", "Al", "Al", "Al", "Al", "Al", "N", "N", "N", "N", "N", "N", "N", "Ga", "Ga", "Ga", "Ga", "Ga", "Ga", "Ga", "N", "N", "N", "N", "N", "N", "N", "Al", "Al", "Al", "Al", "Al", "Al", "Al", "N", "N", "N", "N", "N", "N", "N", "Ga", "Ga", "Ga", "Ga", "Ga", "Ga", "Ga", "N", "N", "N", "N", "N", "N", "N", "Al", "Al", "Al", "Al", "Al", "Al", "Al", "N", "N", "N", "N", "N", "N", "N", "Ga", "Ga", "Ga", "Ga", "Ga", "Ga", "Ga", "N", "N", "N", "N", "N", "N", "N", "Al", "Al", "Al", "Al", "Al", "Al", "Al", "N", "N", "N", "N", "N", "N", "N", "La", "La", "La", "La", "C", "C", "C", "C", "C", "C", "C", "C", "La", "La", "La", "La", "C", "C", "C", "C", "C", "C", "C", "C", "La", "La", "La", "La", "C", "C", "C", "C", "C", "C", "C", "C", "La", "La", "La", "La"], "cartesian_positions_angstrom": [[-4.049, 1.768, -15.732], [-0.115, 0.408, -15.761], [-4.72, 5.858, -15.88], [-0.86, 4.48, -15.691], [-0.994, 7.724, -15.045], [2.923, 6.4, -15.009], [-4.341, 5.004, -15.005], [-0.185, 3.73, -14.918], [-2.929, 3.477, -13.417], [4.459, 4.58, -13.81], [1.187, 1.734, -13.68], [0.493, 6.316, -13.608], [-5.056, 2.818, -12.485], [-2.579, 5.575, -12.486], [-0.046, 1.856, -11.688], [-3.055, 5.481, -10.697], [-4.755, 2.736, -10.638], [3.098, 3.546, -10.062], [-0.002, 0.223, -10.454], [-0.007, 3.699, -9.742], [1.576, 6.368, -9.94], [-3.05, 3.583, -10.131], [-6.226, 3.603, -9.779], [-1.584, 6.487, -9.92], [-1.666, 0.828, -9.801], [-1.384, 2.58, -10.44], [1.406, 2.632, -10.426], [3.102, 5.402, -10.622], [-0.033, 5.506, -9.967], [-3.119, 3.631, -8.075], [-6.258, 3.615, -7.877], [-1.63, 6.429, -7.922], [-1.605, 0.884, -7.888], [1.595, 2.718, -7.247], [3.128, 5.393, -7.267], [-1.601, 2.724, -7.271], [-0.009, 5.497, -7.32], [-3.157, 5.433, -7.337], [-4.655, 2.738, -7.274], [-1.573, 8.201, -7.228], [1.632, 6.388, -7.931], [0.004, 3.615, -7.806], [3.131, 3.603, -8.048], [-4.694, 2.729, -5.38], [-3.151, 5.44, -5.413], [-1.588, 2.727, -5.376], [-0.002, 5.469, -5.395], [-0.001, 0.008, -5.352], [1.591, 2.725, -5.368], [3.14, 5.428, -5.378], [-6.279, 3.63, -4.805], [3.157, 3.624, -4.799], [-3.141, 3.642, -4.802], [-1.58, 6.354, -4.819], [-1.583, 0.91, -4.804], [0.002, 3.641, -4.828], [1.574, 6.357, -4.814], [-6.291, 3.632, -2.846], [3.145, 3.632, -2.846], [-3.145, 3.632, -2.846], [-1.573, 6.356, -2.846], [-1.573, 0.908, -2.846], [0.0, 3.632, -2.846], [1.573, 6.356, -2.846], [-4.718, 2.724, -2.178], [-3.145, 5.448, -2.178], [-1.573, 2.724, -2.178], [0.0, 5.448, -2.178], [0.0, 0.0, -2.178], [1.573, 2.724, -2.178], [3.145, 5.448, -2.178], [-4.718, 2.724, -0.286], [-3.145, 5.448, -0.286], [-1.573, 2.724, -0.286], [0.0, 5.448, -0.286], [0.0, 0.0, -0.286], [1.573, 2.724, -0.286], [3.145, 5.448, -0.286], [-6.291, 3.632, 0.286], [3.145, 3.632, 0.286], [-3.145, 3.632, 0.286], [-1.573, 6.356, 0.286], [-1.573, 0.908, 0.286], [0.0, 3.632, 0.286], [1.573, 6.356, 0.286], [-6.291, 3.632, 2.252], [3.145, 3.632, 2.252], [-3.145, 3.632, 2.252], [-1.573, 6.356, 2.252], [-1.573, 0.908, 2.252], [0.0, 3.632, 2.252], [1.573, 6.356, 2.252], [-4.718, 2.724, 2.919], [-3.145, 5.448, 2.919], [-1.573, 2.724, 2.919], [0.0, 5.448, 2.919], [0.0, 0.0, 2.919], [1.573, 2.724, 2.919], [3.145, 5.448, 2.919], [-4.717, 2.723, 4.812], [-3.146, 5.451, 4.817], [-1.569, 2.722, 4.814], [-0.002, 5.448, 4.814], [-0.002, -0.002, 4.817], [1.573, 2.727, 4.814], [3.148, 5.449, 4.818], [-6.29, 3.633, 5.374], [3.142, 3.635, 5.388], [-3.142, 3.632, 5.372], [-1.571, 6.354, 5.389], [-1.57, 0.911, 5.394], [0.0, 3.634, 5.388], [1.572, 6.354, 5.379], [-3.131, 3.638, 7.327], [-6.298, 3.63, 7.331], [1.575, 6.345, 7.339], [-0.001, 3.637, 7.355], [3.131, 3.642, 7.358], [-1.568, 6.349, 7.361], [-1.564, 0.915, 7.37], [-4.71, 2.725, 7.958], [-3.159, 5.446, 7.982], [-1.561, 8.164, 8.005], [3.148, 5.461, 8.011], [1.56, 2.711, 8.008], [-1.571, 2.74, 8.023], [0.011, 5.447, 8.028], [-4.678, 2.735, 9.815], [-3.22, 5.462, 9.867], [-1.536, 8.125, 9.906], [3.162, 5.488, 9.918], [1.545, 2.668, 9.902], [-1.573, 2.769, 9.929], [0.029, 5.459, 9.939], [3.096, 3.653, 10.469], [-1.53, 0.924, 10.469], [-1.605, 6.318, 10.487], [-3.153, 3.658, 10.556], [-6.263, 3.588, 10.547], [1.589, 6.382, 10.565], [0.015, 3.641, 10.617], [-1.874, 5.116, 12.576], [1.981, 4.098, 12.593], [-4.996, 2.589, 12.634], [-0.899, 1.218, 12.716], [-4.08, 4.908, 13.855], [-0.848, 7.513, 13.888], [3.146, 6.271, 13.893], [-0.08, 3.555, 13.989], [2.068, 6.056, 14.593], [-5.119, 4.71, 14.6], [-1.93, 7.31, 14.578], [-1.154, 3.297, 14.674], [3.758, 4.245, 15.913], [-0.141, 5.612, 15.908], [0.605, 1.514, 15.975], [-3.323, 2.874, 15.959], [1.559, 3.83, 17.347], [-2.354, 5.192, 17.346], [-1.592, 1.097, 17.361], [-5.538, 2.464, 17.351], [0.532, 3.618, 18.078], [-3.389, 4.996, 18.068], [-2.646, 0.902, 18.064], [-6.576, 2.267, 18.074], [-2.486, 7.329, 19.476], [1.449, 5.955, 19.463], [-5.602, 4.558, 19.493], [-1.666, 3.186, 19.508], [3.156, 4.141, 20.795], [-0.758, 5.495, 20.816], [0.081, 1.407, 20.784], [-3.862, 2.75, 20.786], [2.14, 3.926, 21.55], [-1.794, 5.271, 21.535], [-0.976, 1.204, 21.498], [-4.925, 2.538, 21.491], [-7.0, 2.106, 22.862], [-3.073, 0.748, 22.83], [-3.934, 4.736, 22.913], [0.037, 3.391, 23.012]]}}], "notes_on_the_results": {"notes": ["the relaxation of cell 1 stopped before it had settled, so those values aren't a fully relaxed interface's", "the search could add or remove atoms at the chemical potentials given, as if from a reservoir, and the interface energy includes what that gained; had the two crystals been their only source, with pure elements left over or the alloy's proportions shifted, the same cells would give 1.03 J/m², or less if those elements reacted in turn"]}, "run_times": ["structure search with the learned potential PET-MAD, 5 runs (102 to 200 atoms): 594 to 1,273 s each on 16 vCPUs (AMD EPYC, Intel Xeon).", "r²SCAN relaxation in our DFT code (181 atoms): 533 s on 16 vCPUs (AMD EPYC).", "r²SCAN single point in our DFT code (181 atoms): 541 s on 16 vCPUs (AMD EPYC)."]}